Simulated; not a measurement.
{"material": "amorphous Y₀.₈Hf₀.₂O₁.₁₆N₀.₂₉ on GaN", "family": "amorphous insulators on GaN and silicon carbide", "design": {"channel": "GaN", "host": "Y", "guest": "Hf", "share": 0.2, "nitrogen": 0.2}, "what": "one cell of amorphous Y₀.₈Hf₀.₂O₁.₁₆N₀.₂₉", "formula": "Hf8Y32N12O46", "method": "Quenched from the melt with the learned potential PET-MAD, which also gave the vibrations, and relaxed with its cell in r²SCAN (our DFT code). The gap with vibrations is from one snapshot, so its difference from the gap at rest is noisy. A gap is at Γ. It passes over one filled level for every 20 anions, and up to as many empty ones that are spread over fewer than ten atoms. The optical permittivity is from r²SCAN in VASP.", "check_against_measurements": {"summary": "Barriers for holes were compared with 18 photoemission values from three groups, mostly of simple oxides on GaN. A change of insulator within one group's values was 0.63 eV off, against 1.03 eV for predicting no change, but among the metal oxides alone it was hardly better than predicting no change. Barriers for electrons failed the same check (1.6 eV off, no better than no change), and oxynitrides, the interface's own dipole and the other properties are unchecked.", "properties": {"barrier for holes": {"bar": "missed, with an error in a change of 0.63 eV, where 0.5 was allowed and predicting no change gives 1.03", "least_change_taken_as_resolved": "0.65 eV"}}, "failed": {"barrier for electrons": "an error in a change of 1.63 eV, against a bar of 0.50 and 1.60 for predicting no change"}}, "known_limit": "Against 12 measured cases on GaN and SiC, ten of this method's conduction edges were within about 0.8 eV, as often high as low. MgO's was about 3 eV too low, and that of an oxide of Al and Ti 1.5 eV too high. So a change in the barrier for electrons between insulators was no better than predicting none.", "caveats": ["By our own rule, a cell is partly crystallised if its cations' strongest Bragg peak is over half a perfect crystal's. Glassy ones have 0.15 to 0.4 of it, and some lie between.", "The hybrid's gaps of these glasses can miss those of real films by about 2 eV either way. Silica's is 9.9 eV against a measured 8.9 (Afanas'ev and Stesmans, 2000), and MgO's barriers on GaN are 2.3 eV for holes and 0.1 for electrons, against a measured 1.2 and 2.8 (Supardan and colleagues, 2019)."], "quench_ps": 13.8, "partly_crystallised": false, "density_g_cm3": 5.808, "optical_permittivity_zz": 4.334, "gap_ev": {"r2scan": 2.96, "hse06": 3.713, "dielectric_dependent_pbe0": 4.297, "dielectric_dependent_pbe0_with_vibrations": 3.942}, "cations": {"Hf": {"anions_around": 5.375, "median_bond_angstrom": 2.102}, "Y": {"anions_around": 5.75, "median_bond_angstrom": 2.287}}, "largest_force_left_ev_angstrom": 0.044, "structure_from_learned_potential": {"lattice_angstrom": [[11.383, 0.0, 0.0], [0.0, 11.383, 0.0], [0.0, 0.0, 11.383]], "sites_fractional": [["Hf", 0.7302, 0.3083, 0.7189], ["O", 0.7015, 0.8497, 0.9805], ["N", 0.8816, 0.1424, 0.4202], ["Y", 0.4041, 0.445, 0.4366], ["Y", 0.7267, 0.1144, 0.2785], ["Y", 0.5042, 0.7019, 0.3041], ["Y", 0.1324, 0.1416, 0.6949], ["Y", 0.2573, 0.9674, 0.2213], ["O", 0.1417, 0.0624, 0.5222], ["N", 0.6267, 0.4444, 0.679], ["O", 0.4239, 0.7901, 0.4545], ["Y", 0.0489, 0.4497, 0.6499], ["N", 0.32, 0.3386, 0.2964], ["Y", 0.3099, 0.1169, 0.9379], ["N", 0.5852, 0.3988, 0.1091], ["Y", 0.2799, 0.6287, 0.7193], ["Y", 0.5502, 0.9541, 0.0781], ["O", 0.018, 0.3846, 0.2921], ["Hf", 0.9274, 0.5641, 0.2894], ["Y", 0.6983, 0.6675, 0.0611], ["O", 0.8176, 0.3336, 0.8709], ["O", 0.8614, 0.3683, 0.5973], ["Y", 0.7584, 0.5488, 0.5514], ["O", 0.196, 0.8709, 0.0677], ["Y", 0.4508, 0.3287, 0.728], ["Hf", 0.9312, 0.3097, 0.4407], ["O", 0.673, 0.164, 0.6121], ["O", 0.9205, 0.1237, 0.7039], ["Y", 0.4369, 0.4754, 0.0196], ["Hf", 0.7953, 0.8426, 0.3475], ["Hf", 0.8216, 0.0475, 0.577], ["O", 0.1144, 0.0793, 0.8975], ["Y", 0.5152, 0.1291, 0.4871], ["O", 0.2423, 0.9748, 0.7361], ["Hf", 0.5862, 0.0593, 0.7655], ["Y", 0.4452, 0.2357, 0.1807], ["O", 0.5174, 0.6479, 0.9883], ["Y", 0.6994, 0.2689, 0.0176], ["O", 0.4576, 0.7359, 0.7108], ["N", 0.9477, 0.7794, 0.9629], ["Y", 0.3134, 0.7246, 0.0593], ["O", 0.1973, 0.7616, 0.5958], ["O", 0.7178, 0.952, 0.7122], ["O", 0.122, 0.5454, 0.8065], ["O", 0.8743, 0.1179, 0.041], ["Y", 0.9579, 0.2014, 0.8875], ["Y", 0.8079, 0.8019, 0.8088], ["O", 0.4311, 0.8321, 0.1717], ["O", 0.6704, 0.9679, 0.4456], ["N", 0.8986, 0.9099, 0.4965], ["O", 0.8707, 0.6842, 0.409], ["O", 0.7052, 0.9376, 0.207], ["Y", 0.585, 0.6027, 0.7881], ["O", 0.0605, 0.3274, 0.024], ["Y", 0.0005, 0.7657, 0.5748], ["Y", 0.235, 0.685, 0.4104], ["N", 0.9297, 0.9063, 0.2561], ["N", 0.4703, 0.9896, 0.6409], ["O", 0.3442, 0.2989, 0.0156], ["O", 0.6939, 0.7069, 0.2511], ["N", 0.117, 0.1115, 0.2671], ["O", 0.5849, 0.2375, 0.3409], ["O", 0.9777, 0.8521, 0.7362], ["O", 0.088, 0.3058, 0.5208], ["O", 0.825, 0.4537, 0.3877], ["Y", 0.8622, 0.9255, 0.077], ["O", 0.0928, 0.6057, 0.3086], ["Y", 0.5771, 0.8371, 0.5733], ["Hf", 0.3843, 0.8853, 0.7816], ["O", 0.5765, 0.5321, 0.408], ["Y", 0.6657, 0.406, 0.2832], ["N", 0.3441, 0.5994, 0.2702], ["Y", 0.2226, 0.2086, 0.4044], ["O", 0.931, 0.5976, 0.6329], ["O", 0.289, 0.2377, 0.7857], ["O", 0.263, 0.5305, 0.5479], ["Y", 0.2853, 0.9346, 0.5286], ["O", 0.3594, 0.0621, 0.3898], ["O", 0.7656, 0.6178, 0.8833], ["Y", 0.1972, 0.3856, 0.9027], ["O", 0.6085, 0.1334, 0.1153], ["O", 0.2452, 0.5363, 0.0369], ["O", 0.1677, 0.8719, 0.3774], ["N", 0.5955, 0.2281, 0.8285], ["Y", 0.9899, 0.2293, 0.1701], ["O", 0.3993, 0.492, 0.8187], ["N", 0.473, 0.9864, 0.8923], ["Hf", 0.0203, 0.9996, 0.3794], ["O", 0.375, 0.0717, 0.1131], ["O", 0.2743, 0.7666, 0.8662], ["Y", 0.201, 0.4659, 0.2125], ["O", 0.8743, 0.5672, 0.1231], ["O", 0.4073, 0.2785, 0.5452], ["Y", 0.9528, 0.5914, 0.9438], ["O", 0.7995, 0.2794, 0.2043], ["O", 0.6933, 0.7047, 0.6552], ["Y", 0.1054, 0.8779, 0.8841], ["O", 0.0684, 0.3115, 0.7747]]}, "structure_after_r2scan": {"lattice_angstrom": [[11.279, 0.016, -0.213], [0.016, 11.462, 0.04], [-0.213, 0.04, 11.454]], "sites_fractional": [["Hf", 0.7228, 0.3067, 0.7151], ["O", 0.7052, 0.8517, 0.9821], ["N", 0.8816, 0.1414, 0.4218], ["Y", 0.4161, 0.4421, 0.4388], ["Y", 0.7245, 0.1166, 0.277], ["Y", 0.5071, 0.7057, 0.3027], ["Y", 0.1272, 0.144, 0.6921], ["Y", 0.2588, 0.971, 0.2211], ["O", 0.1436, 0.0655, 0.5206], ["N", 0.6194, 0.4438, 0.6733], ["O", 0.4278, 0.7904, 0.4528], ["Y", 0.0369, 0.4442, 0.6559], ["N", 0.3212, 0.3428, 0.2957], ["Y", 0.313, 0.1185, 0.9318], ["N", 0.5813, 0.3957, 0.1045], ["Y", 0.2812, 0.6279, 0.7211], ["Y", 0.551, 0.9545, 0.0781], ["O", 0.0202, 0.3813, 0.2968], ["Hf", 0.9289, 0.5651, 0.2966], ["Y", 0.7017, 0.6721, 0.0601], ["O", 0.8117, 0.3264, 0.868], ["O", 0.8538, 0.362, 0.5945], ["Y", 0.7503, 0.5462, 0.547], ["O", 0.1947, 0.8722, 0.0686], ["Y", 0.4415, 0.3313, 0.725], ["Hf", 0.9305, 0.3074, 0.4413], ["O", 0.6728, 0.1605, 0.6133], ["O", 0.9236, 0.1155, 0.7038], ["Y", 0.4321, 0.482, 0.02], ["Hf", 0.7963, 0.8434, 0.347], ["Hf", 0.8211, 0.0436, 0.5739], ["O", 0.1168, 0.08, 0.897], ["Y", 0.5165, 0.1279, 0.4848], ["O", 0.2408, 0.9756, 0.7376], ["Hf", 0.5872, 0.0575, 0.7644], ["Y", 0.4411, 0.2383, 0.1772], ["O", 0.5205, 0.648, 0.9884], ["Y", 0.6942, 0.2672, 0.0143], ["O", 0.4603, 0.7377, 0.7141], ["N", 0.9523, 0.7819, 0.966], ["Y", 0.3094, 0.726, 0.0659], ["O", 0.1995, 0.7609, 0.5945], ["O", 0.718, 0.9485, 0.7117], ["O", 0.124, 0.5423, 0.8008], ["O", 0.8723, 0.1175, 0.0423], ["Y", 0.9554, 0.1957, 0.8878], ["Y", 0.8098, 0.7988, 0.8097], ["O", 0.4326, 0.8356, 0.1712], ["O", 0.6691, 0.9717, 0.448], ["N", 0.9019, 0.9097, 0.495], ["O", 0.8686, 0.6847, 0.4094], ["O", 0.7056, 0.9405, 0.2087], ["Y", 0.5872, 0.5993, 0.7886], ["O", 0.0553, 0.3261, 0.0233], ["Y", 0.9989, 0.7593, 0.574], ["Y", 0.2454, 0.6871, 0.415], ["N", 0.9316, 0.9007, 0.259], ["N", 0.4688, 0.9889, 0.6401], ["O", 0.3432, 0.301, 0.0124], ["O", 0.6946, 0.7092, 0.2464], ["N", 0.1149, 0.1116, 0.2681], ["O", 0.585, 0.2402, 0.3402], ["O", 0.9788, 0.8395, 0.7365], ["O", 0.0876, 0.3034, 0.5289], ["O", 0.8261, 0.4535, 0.3869], ["Y", 0.8677, 0.9257, 0.0793], ["O", 0.0955, 0.6013, 0.3262], ["Y", 0.5784, 0.8372, 0.5763], ["Hf", 0.3843, 0.8831, 0.7828], ["O", 0.5839, 0.5338, 0.4033], ["Y", 0.6663, 0.4056, 0.2772], ["N", 0.3432, 0.6085, 0.2615], ["Y", 0.2245, 0.2138, 0.4051], ["O", 0.9264, 0.5928, 0.6272], ["O", 0.2833, 0.2415, 0.7831], ["O", 0.2918, 0.5366, 0.5485], ["Y", 0.2846, 0.9373, 0.5297], ["O", 0.3573, 0.0636, 0.3892], ["O", 0.7705, 0.6172, 0.8868], ["Y", 0.1909, 0.3841, 0.9058], ["O", 0.6044, 0.135, 0.1136], ["O", 0.2326, 0.5381, 0.0362], ["O", 0.1721, 0.8747, 0.3767], ["N", 0.5882, 0.227, 0.8218], ["Y", 0.9887, 0.2331, 0.1695], ["O", 0.4022, 0.4932, 0.8211], ["N", 0.4751, 0.9872, 0.8896], ["Hf", 0.0244, 0.9991, 0.3791], ["O", 0.3723, 0.0732, 0.1106], ["O", 0.2756, 0.7676, 0.8683], ["Y", 0.1994, 0.4726, 0.2156], ["O", 0.8816, 0.571, 0.1285], ["O", 0.4044, 0.2745, 0.5418], ["Y", 0.9613, 0.597, 0.9539], ["O", 0.7975, 0.2796, 0.2037], ["O", 0.6932, 0.7004, 0.6562], ["Y", 0.1077, 0.8805, 0.8829], ["O", 0.0601, 0.3082, 0.7796]]}, "run_times": ["r²SCAN and HSE06 on the channel's crystal in our DFT code (4 atoms): 11 s on 16 vCPUs (Intel Xeon).", "melt, quench and vibrations of the glass with PET-MAD, 6 runs (98 atoms): 1,075 to 2,296 s each on 4 vCPUs (AMD EPYC, Intel Xeon).", "r²SCAN relaxation of the glass in our DFT code, 6 runs (98 atoms): 139 to 633 s each on 16 vCPUs (Intel Xeon).", "levels of the glass in our DFT code, once with HSE06 and twice with dielectric-dependent PBE0, 6 runs (98 atoms): 383 to 895 s each on 16 vCPUs (Intel Xeon).", "melt and quench of the insulator on the channel with PET-MAD, 10 runs (282 atoms): 648 to 1,760 s each on 16 vCPUs (AMD EPYC, Intel Xeon).", "r²SCAN relaxation of the stack in our DFT code, 10 runs (372 atoms): 588 to 2,062 s each on 16 vCPUs (Intel Xeon)."]}